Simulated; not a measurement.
{"formula": "Sr2AgIn2", "space_group": "Amm2", "property": "Bader charges", "method": {"name": "r²SCAN, with Bader's analysis of the density", "program": "our DFT code", "known_error": "In our tests on over 100 crystals, our DFT code's and VASP's mean charges of an element differed by 0.01 e in the median, and by about 0.3 e at most, in perchlorates, where our DFT code's match a calculation with all the electrons."}, "notes": ["Sites are numbered by element in the order of the structure's list, and are given only where an element's atoms differ by 0.05 e or more.", "A Bader charge is not an oxidation state: in a salt it's usually smaller, and in an alloy it also counts how the atoms share the space.", "Our own script averages the atoms' charges, and gives any maximum of the density on a bond between two like atoms of a non-metal or metalloid to those atoms.", "Electrons between the atoms, as in an electride, count as an atom's unless the density has a maximum there."], "values": {"mean_charges_e": {"Sr": 1.31, "Ag": -0.82, "In": -0.9}, "charges_of_unlike_sites_e": {"In1": -1.09, "In2": -0.72}, "mean_basin_volumes_Å3": {"Sr": 21.5, "Ag": 30.5, "In": 38.9}}, "structure": {"cell": {"a": 4.073, "b": 4.87, "c": 15.233}, "sites": [["Sr", "2a", 0, 0, 0], ["Sr", "2a", 0, 0, 0.2432], ["Ag", "2b", 0.5, 0, 0.4224], ["In", "2b", 0.5, 0, 0.6186], ["In", "2b", 0.5, 0, 0.8218]], "relaxed_in": "r²SCAN", "starting_structure": "a calculated one from the Alexandria database"}, "ground_state": {"method": "r²SCAN", "program": "our DFT code", "energy_above_hull_meV_per_atom": 49, "magnetic_order": "none"}, "notes_on_the_results": {"notes": ["The remaining notes are on the crystal's structure and ground state.", "Another structure of this formula, one from Alexandria in space group C2/m, lies 13 meV per atom below the crystal."]}, "run_times": {"this_property": ["Our DFT code, r²SCAN single point with Bader charges (5 atoms, 560 k-points): 30 s on 4 vCPUs (Intel Xeon)."]}}